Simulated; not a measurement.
{"material": "amorphous SiO₂/largely crystalline HfO₂ with an oxide layer of 75% Sr and 25% Mg", "family": "dipole layers between amorphous silica and largely crystalline hafnia", "design": {"dopant": "Mg", "codopant": "Sr", "share": 75}, "added_cations_1e14_per_cm2": {"Mg": 1.81, "Sr": 5.44}, "method": "Learned potentials made this structure. NEP89 quenched the two films, and PET-MAD relaxed them, and then, with every mass set to 25 u, melted the middle of the stack at 5000 K, held it at 3200 K for 4.5 ps, cooled it to 1400 K in 9 ps and then to 100 K, and relaxed it. r²SCAN at 500 eV (PAW, Γ point, dipole correction) then relaxed it for up to 12 steps, towards 0.12 eV/Å. Atoms tagged 0 stayed where the potentials put them, and those tagged 2 moved as one body. The undoped stacks' and crystalline oxides' values were calculated beforehand in the DFT code, with the same PAW files. A threshold shift is the vacuum step of a blank, which is the same stack with a layer of HfO₂, less this stack's.", "check_against_measurements": "This method missed its check: for six elements, differences between mean shifts were 0.32 V off, where 0.25 was allowed and predicting no change gives 0.44. That supports a large change's direction, and not its size. The other quantities are unchecked. Measured with Sr alone, in other stacks: the most negative of five caps of unknown dose (Kirsch et al., Applied Physics Letters, 2008), whose shifts were 0.25 to 0.6 V in size (Sivasubramani et al., VLSI Symposium 2007).", "limits": "There is no silicon channel, gate metal or fixed charge, and the layer was put at the interface by hand. The potentials have no explicit long-range electrostatics. PET-MAD's energies favour large dipoles more than r²SCAN's do, so it probably exaggerates differences between layers. The slab's free faces can set its gap. The melt's height is fixed by an assumed volume for each oxide, which the added thickness mostly repeats.", "note": "This is one small glass. Its step scatters from glass to glass by 0.6 to 1.2 V, depending on the layer, so only the mean of many is a prediction. A state's shares are as the DFT code divides it among the atoms, and another division would give other shares.", "zero_of_the_shifts": "The blank only adds HfO₂ to HfO₂, which should shift nothing, yet its vacuum step lies 0.26 ± 0.05 V from that of the stack with no layer, for an unknown cause. So the zero of these shifts is unsure by about that much, and those from the blank were mostly more negative than the measured ones.", "threshold_shift_of_all_cells_V": {"mean": -1.016, "standard_error": 0.078, "cells": 127, "mean_from_the_stack_with_no_layer": -0.744}, "r2SCAN": {"vacuum_step_hafnia_less_silica_eV": -0.44, "slab_gap_eV": 3.955, "highest_filled_state_shares": {"O": 0.95, "Si": 0.02, "Hf": 0.01, "Sr": 0.01, "Mg": 0.01}, "lowest_empty_state_shares": {"O": 0.39, "Si": 0.0, "Hf": 0.6, "Sr": 0.0, "Mg": 0.0}, "threshold_shift_V": -1.337, "largest_force_left_eV_per_angstrom": 0.081, "dopants": {"Mg": {"effective_coordination_number": 3.42, "oxygen_bond_angstrom": 1.951, "share_of_its_oxygens_on_Si": 1.0, "share_of_its_oxygens_on_Hf": 0.14}, "Sr": {"effective_coordination_number": 5.25, "oxygen_bond_angstrom": 2.494, "share_of_its_oxygens_on_Si": 0.71, "share_of_its_oxygens_on_Hf": 0.43}}, "Si_O_Si_bridges": 37, "oxygens_on_one_Si": 22, "O_O_bonds": 0}, "structure_from_the_learned_potentials": {"cell_angstrom": [10.5, 10.5, 29.0], "elements": "O O Si O Si Si Si O O O O Si O O O O O O O Si O Si O Si O Si Si O O Si O Si O O O O O Si O O Si O Si Si O O Si O O O O Si Si O O O Si O Si O O O O O O O O Si O Si Si O O O O O Hf O O Hf Hf Hf O O Hf O O O O O Hf O O Hf Hf Hf Hf O O O O O Hf O Hf O O O Hf O O O O O O O Hf Hf Hf Hf Hf O Hf Hf O O O O O O Hf O O Hf O O O Hf O O Hf O O O Sr Mg Mg O O O O Sr O O Sr Sr Sr Sr O O", "tags": "1010111001001001011010101001001001000011101110100000010011100111011000101121211111112112222112121211112112212112222211111121211111112111122111111111111111111111", "positions_angstrom": [[3.841, 3.215, 12.924], [4.858, 1.587, 7.532], [4.763, 6.509, 9.432], [4.294, 5.002, 6.61], [8.861, 2.325, 13.967], [2.385, 2.73, 13.442], [2.959, 4.606, 16.934], [9.667, 4.363, 6.015], [8.791, 8.791, 8.158], [0.053, 3.784, 9.7], [9.619, 6.216, 7.678], [8.195, 3.984, 6.636], [4.156, 5.233, 10.101], [8.882, 0.385, 5.063], [7.023, 5.058, 6.279], [8.419, 5.396, 10.171], [2.601, 3.229, 5.799], [8.81, 1.468, 12.548], [8.133, 2.918, 10.593], [2.325, 1.642, 5.9], [3.745, 9.24, 12.084], [7.65, 1.052, 5.909], [3.172, 6.66, 12.624], [9.894, 7.629, 8.414], [1.651, 9.235, 14.672], [5.708, 5.776, 6.867], [1.197, 8.036, 6.139], [10.27, 5.792, 12.006], [0.794, 8.129, 7.736], [0.125, 5.529, 6.584], [5.06, 7.557, 10.668], [8.999, 10.402, 8.164], [2.305, 1.253, 7.503], [3.667, 5.679, 17.988], [0.942, 1.291, 5.157], [7.701, 0.554, 7.461], [5.988, 5.991, 8.455], [3.509, 1.893, 8.409], [6.512, 5.211, 12.553], [7.568, 6.967, 14.398], [4.254, 7.717, 12.157], [0.524, 9.231, 5.286], [6.993, 6.679, 12.914], [2.755, 9.172, 15.866], [7.514, 2.483, 14.875], [8.339, 3.732, 8.232], [0.122, 4.893, 13.32], [3.242, 3.494, 8.419], [4.696, 9.592, 6.975], [5.389, 7.23, 6.206], [7.774, 2.646, 5.856], [4.857, 0.524, 6.274], [4.173, 8.086, 6.883], [3.738, 1.491, 9.91], [3.883, 7.493, 8.377], [3.593, 0.827, 5.29], [9.008, 3.952, 9.675], [5.753, 8.05, 17.624], [9.179, 6.504, 11.034], [1.544, 5.079, 7.244], [6.196, 0.616, 5.376], [8.058, 7.335, 11.848], [1.337, 4.732, 17.155], [10.044, 7.44, 10.014], [0.556, 6.672, 5.518], [9.006, 0.49, 9.741], [1.353, 3.949, 12.86], [10.387, 0.167, 5.643], [2.803, 8.039, 6.022], [2.924, 4.26, 7.014], [8.199, 1.332, 10.983], [10.269, 0.291, 7.254], [2.714, 2.507, 21.242], [8.6, 0.828, 21.123], [6.162, 4.387, 22.113], [1.916, 9.094, 17.265], [1.888, 6.133, 23.09], [5.107, 6.064, 20.418], [3.664, 0.018, 15.908], [9.261, 7.89, 19.204], [5.752, 6.076, 18.178], [5.822, 7.8, 15.416], [5.603, 7.653, 13.167], [8.583, 7.801, 21.164], [9.573, 0.884, 22.868], [6.05, 5.965, 16.21], [3.259, 0.844, 19.103], [6.161, 0.886, 22.12], [8.359, 2.634, 23.214], [3.217, 7.885, 23.051], [7.05, 6.139, 21.495], [10.318, 3.088, 19.332], [3.409, 5.03, 15.473], [1.888, 9.63, 23.093], [4.118, 7.933, 21.184], [7.051, 2.635, 21.495], [4.185, 1.364, 17.244], [8.357, 6.129, 23.21], [0.732, 7.854, 19.899], [9.385, 3.925, 13.783], [8.638, 8.179, 17.273], [10.187, 9.723, 18.721], [9.574, 4.385, 22.855], [0.55, 5.874, 14.516], [7.219, 2.478, 17.028], [3.213, 0.882, 23.041], [0.136, 2.626, 22.151], [7.524, 6.318, 19.402], [7.051, 9.636, 21.498], [8.518, 4.46, 21.094], [2.689, 6.262, 21.249], [8.356, 9.63, 23.22], [0.135, 6.132, 22.154], [0.135, 9.63, 22.163], [6.16, 7.886, 22.122], [0.848, 4.38, 23.927], [4.048, 4.35, 21.196], [4.172, 0.874, 21.2], [7.061, 9.633, 17.606], [0.46, 2.934, 16.257], [1.786, 2.507, 19.298], [10.084, 5.993, 18.708], [9.573, 7.885, 22.863], [1.885, 6.28, 19.258], [3.215, 4.386, 23.039], [5.962, 0.831, 17.927], [0.834, 1.541, 17.527], [2.689, 9.648, 21.224], [6.76, 9.486, 15.631], [7.668, 9.434, 19.548], [1.692, 9.587, 19.298], [5.132, 9.649, 20.644], [0.847, 0.885, 23.937], [8.735, 4.423, 19.016], [8.468, 0.818, 17.419], [1.928, 1.366, 12.786], [7.799, 2.502, 19.459], [1.887, 2.632, 23.088], [0.846, 7.879, 23.935], [6.841, 4.31, 18.04], [9.472, 1.141, 19.264], [9.084, 3.677, 16.97], [3.72, 7.907, 15.434], [0.869, 0.859, 20.098], [2.018, 4.468, 10.615], [2.51, 6.44, 14.448], [2.372, 10.116, 13.088], [9.982, 1.676, 14.954], [5.102, 2.671, 20.606], [2.051, 2.757, 15.055], [3.152, 7.909, 19.358], [5.536, 3.36, 11.074], [5.352, 2.676, 16.34], [3.139, 3.096, 17.645], [5.062, 10.047, 10.118], [10.2, 9.974, 16.155], [9.081, 6.068, 16.022], [5.437, 4.142, 14.49], [2.373, 4.399, 19.841], [6.676, 0.887, 11.052]]}, "structure_after_r2SCAN": {"cell_angstrom": [10.5, 10.5, 29.0], "elements": "O O Si O Si Si Si O O O O Si O O O O O O O Si O Si O Si O Si Si O O Si O Si O O O O O Si O O Si O Si Si O O Si O O O O Si Si O O O Si O Si O O O O O O O O Si O Si Si O O O O O Hf O O Hf Hf Hf O O Hf O O O O O Hf O O Hf Hf Hf Hf O O O O O Hf O Hf O O O Hf O O O O O O O Hf Hf Hf Hf Hf O Hf Hf O O O O O O Hf O O Hf O O O Hf O O Hf O O O Sr Mg Mg O O O O Sr O O Sr Sr Sr Sr O O", "tags": "1010111001001001011010101001001001000011101110100000010011100111011000101121211111112112222112121211112112212112222211111121211111112111122111111111111111111111", "positions_angstrom": [[4.021, 2.986, 12.79], [4.858, 1.587, 7.532], [4.776, 6.506, 9.418], [4.294, 5.002, 6.61], [9.138, 2.019, 13.927], [2.501, 2.591, 13.143], [3.321, 4.187, 16.757], [9.667, 4.363, 6.015], [8.791, 8.791, 8.158], [0.162, 3.834, 9.554], [9.619, 6.216, 7.678], [8.195, 3.984, 6.636], [4.117, 5.238, 10.036], [8.882, 0.385, 5.063], [7.023, 5.058, 6.279], [8.481, 5.324, 10.139], [2.601, 3.229, 5.799], [8.978, 1.214, 12.498], [8.352, 2.845, 10.614], [2.325, 1.642, 5.9], [3.913, 9.145, 12.151], [7.65, 1.052, 5.909], [3.189, 6.56, 12.478], [9.894, 7.629, 8.414], [1.88, 8.96, 14.564], [5.708, 5.776, 6.867], [1.197, 8.036, 6.139], [10.277, 5.702, 12.024], [0.794, 8.129, 7.736], [0.125, 5.529, 6.584], [5.133, 7.517, 10.647], [8.999, 10.402, 8.164], [2.305, 1.253, 7.503], [4.155, 5.042, 17.886], [0.942, 1.291, 5.157], [7.701, 0.554, 7.461], [5.988, 5.991, 8.455], [3.509, 1.893, 8.409], [6.567, 4.997, 12.373], [7.708, 6.603, 14.243], [4.342, 7.603, 12.15], [0.524, 9.231, 5.286], [7.044, 6.447, 12.79], [3.013, 8.802, 15.713], [7.799, 2.146, 14.846], [8.339, 3.732, 8.232], [0.293, 4.646, 13.193], [3.242, 3.494, 8.419], [4.696, 9.592, 6.975], [5.389, 7.23, 6.206], [7.774, 2.646, 5.856], [4.857, 0.524, 6.274], [4.173, 8.086, 6.883], [3.799, 1.436, 9.877], [3.883, 7.493, 8.377], [3.593, 0.827, 5.29], [9.108, 3.899, 9.637], [6.042, 7.563, 17.532], [9.211, 6.421, 11.021], [1.544, 5.079, 7.244], [6.196, 0.616, 5.376], [8.05, 7.253, 11.758], [1.762, 4.584, 17.091], [10.115, 7.36, 10.008], [0.556, 6.672, 5.518], [9.061, 0.418, 9.729], [1.531, 3.854, 12.5], [10.387, 0.167, 5.643], [2.803, 8.039, 6.022], [2.924, 4.26, 7.014], [8.302, 1.263, 10.981], [10.269, 0.291, 7.254], [3.092, 1.97, 21.106], [8.966, 0.307, 20.969], [6.532, 3.839, 21.961], [2.24, 8.699, 17.134], [2.258, 5.585, 22.938], [5.487, 5.533, 20.285], [3.956, -0.365, 15.702], [9.604, 7.382, 19.056], [6.129, 5.58, 18.08], [6.02, 7.345, 15.38], [5.672, 7.379, 13.138], [8.954, 7.283, 21.017], [9.943, 0.336, 22.716], [6.45, 5.497, 16.11], [3.62, 0.383, 18.941], [6.531, 0.338, 21.969], [8.729, 2.086, 23.063], [3.587, 7.337, 22.9], [7.42, 5.591, 21.343], [10.699, 2.595, 19.146], [3.783, 4.66, 15.311], [2.258, 9.082, 22.942], [4.465, 7.378, 21.02], [7.421, 2.088, 21.344], [4.477, 0.902, 17.104], [8.727, 5.581, 23.058], [1.075, 7.319, 19.743], [9.608, 3.617, 13.655], [8.939, 7.693, 17.128], [10.517, 9.204, 18.59], [9.945, 3.837, 22.703], [0.776, 5.535, 14.433], [7.504, 2.002, 16.98], [3.583, 0.334, 22.889], [0.506, 2.079, 22.0], [7.902, 5.818, 19.277], [7.421, 9.088, 21.346], [8.881, 3.902, 20.948], [3.058, 5.689, 21.099], [8.726, 9.082, 23.069], [0.505, 5.584, 22.002], [0.505, 9.082, 22.011], [6.53, 7.338, 21.97], [1.218, 3.832, 23.776], [4.411, 3.812, 21.053], [4.551, 0.328, 21.063], [7.363, 9.146, 17.482], [0.81, 2.539, 16.231], [2.134, 1.956, 19.187], [10.427, 5.477, 18.615], [9.943, 7.337, 22.712], [2.195, 5.702, 19.052], [3.585, 3.838, 22.888], [6.255, 0.347, 17.77], [1.092, 1.0, 17.385], [3.058, 9.108, 21.063], [6.972, 9.019, 15.529], [8.008, 8.91, 19.404], [2.026, 9.033, 19.167], [5.492, 9.101, 20.49], [1.218, 0.337, 23.785], [9.112, 3.931, 18.881], [8.764, 0.313, 17.283], [1.998, 1.208, 12.565], [8.164, 1.973, 19.275], [2.257, 2.084, 22.936], [1.216, 7.331, 23.783], [7.21, 3.824, 17.949], [9.834, 0.619, 19.094], [9.449, 3.245, 16.853], [3.919, 7.494, 15.328], [1.214, 0.327, 19.972], [1.845, 5.124, 10.436], [2.746, 6.028, 14.34], [2.498, 10.019, 13.079], [10.267, 1.352, 14.884], [5.479, 2.121, 20.455], [2.103, 2.678, 14.74], [3.482, 7.334, 19.176], [5.482, 3.293, 10.866], [5.619, 2.305, 16.324], [3.189, 2.576, 17.273], [5.116, 10.035, 10.208], [10.472, 9.557, 16.03], [9.198, 5.604, 15.847], [5.764, 3.661, 14.348], [2.768, 3.835, 19.657], [6.752, 0.915, 11.028]]}, "run_times": ["melt and quench of 2 cells with the learned potential PET-MAD, 64 runs (160 atoms): 2,063 to 6,401 s each on 4 vCPUs (AMD EPYC, Intel Xeon).", "r²SCAN relaxation, 127 runs (160 atoms): 87 to 799 s each on 16 vCPUs (AMD EPYC, Intel Xeon).", "HSE06 single point, 4 runs (160 atoms): 402 to 529 s each on 16 vCPUs (AMD EPYC)."]}